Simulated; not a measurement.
{"formula": "Tl2CdMnF6", "space_group": "Fm-3m", "property": "orbital make-up of the electronic states", "method": {"name": "r²SCAN+U (U = 1.7 eV on Mn), with Löwdin's projections of the states", "program": "our DFT code", "known_error": "In our tests on eleven compounds of Cr to Ni, VASP's U, which acts on other orbitals than our DFT code's, gave the d states 1 to 9 points more of the valence edge, in one made the lowest empty state another band's, and moved the d states' centre up by up to 0.4 eV and the anion's p down by up to 0.6 in the five where those were compared, while another choice of orbitals often changes a share by 10 to 60% of itself."}, "notes": ["Our DFT code projects the states on free atoms' orbitals, made orthogonal by Löwdin's method, and our own script averages over energy, so counts and shares are approximate.", "A shell's centre is the mean energy of the middle 80% of its filled states, over all its element's atoms, and its marks are the means around their 10% and 90% points. Its count includes its share of the bonds, so a formally empty shell has one too.", "What a shell has below the lowest energy that is counted, as in the 2s bands of N, O and F, is left out, so its count can be short.", "In our tests against measurement (in arXiv:1505.05245 and arXiv:2007.11150), r²SCAN put the d states of Zn and Cd 1.6 to 3.2 eV too high.", "Energies are from the valence-band top, and states are counted down to −12 eV, or −17 for Tl 6s and Cd 4d. A shell may have gaps between its marks, so its centre is a mean and needn't be a level. Weight in a distant band can pull a mark far out, and the centre too.", "The U lowers the filled states of the shell that it acts on and raises the empty ones, so these figures depend on its size.", "The shares of the highest filled and the lowest empty state are means over any states that are degenerate with them. Those within 0.3 eV can differ, since a flatter band nearby can outweigh that state.", "The rest of the states lies in shells that aren't named, such as most elements' outer s, or in no orbital, as between the atoms. Most metals' empty p shells aren't projected on, so their neighbours' counts and shares take in part of that weight.", "These states are calculated without spin–orbit coupling, which would split Tl 6p.", "The remaining notes are on the crystal's structure and ground state.", "In our tests on five chlorides and bromides, the gap in r²SCAN with a U was up to 1.5 eV too narrow. We have tested no fluoride, whose gap may be several eV too narrow.", "With spin–orbit coupling a gap in r²SCAN+U is usually too narrow, so it needn't be nearer the real one than the gap without.", "r²SCAN+U can choose the wrong magnetic order, or give one to a crystal that really has none."], "structure": {"cell": {"a": 8.646}, "sites": [["Tl", "8c", 0.25, 0.25, 0.25], ["Cd", "4a", 0, 0, 0], ["Mn", "4b", 0.5, 0.5, 0.5], ["F", "24e", 0.2567, 0, 0]], "relaxed_in": "r²SCAN+U (U = 1.7 eV on Mn)", "starting_structure": "a calculated one from the Alexandria database"}, "values": {"filled_shells": {"Tl 6s": {"electrons_per_atom": 1.9, "centre_eV": -3.87, "lower_mark_eV": -5.9, "upper_mark_eV": -2.3}, "Tl 6p": {"electrons_per_atom": 0.5, "centre_eV": -4.62, "lower_mark_eV": -6.1, "upper_mark_eV": -3.2}, "Cd 4d": {"electrons_per_atom": 9.9, "centre_eV": -7.29, "lower_mark_eV": -7.9, "upper_mark_eV": -4.3}, "Mn 3d": {"electrons_per_atom": 5.1, "centre_eV": -1.94, "lower_mark_eV": -5.2, "upper_mark_eV": -0.3}, "F 2p": {"electrons_per_atom": 5.7, "centre_eV": -4.3, "lower_mark_eV": -6.2, "upper_mark_eV": -3.0}}, "shares_within_0.3_eV_of_the_valence_band_top_percent": {"Mn 3d": 65, "F 2p": 30, "Cd 4d": 2, "the rest": 3}, "shares_within_0.3_eV_of_the_conduction_band_bottom_percent": {"Tl 6p": 67, "F 2p": 9, "Mn 3d": 3, "Tl 6s": 1, "the rest": 20}, "shares_of_the_highest_filled_state_percent": {"Mn 3d": 61, "F 2p": 34, "Cd 4d": 3, "the rest": 1}, "shares_of_the_lowest_empty_state_percent": {"Tl 6p": 67, "F 2p": 8, "Mn 3d": 4, "the rest": 20}}, "ground_state": {"method": "r²SCAN+U", "program": "our DFT code", "energy_above_hull_meV_per_atom": 0, "magnetic_order": "antiferromagnetic"}, "run_times": {"this_property": ["Our DFT code, r²SCAN+U single point with density of states (20 atoms, 48 k-points, 567-point k-mesh for the density of states, spin-polarised): 49 s on 16 vCPUs (Intel Xeon)."]}}